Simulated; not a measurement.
{"formula": "BaAg2SnTeSe3", "space_group": "P1", "property": "piezoelectric response", "method": {"name": "r²SCAN+rVV10, from the Berry phases and stresses of strained cells, the Born charges and the vibrations at Γ, at 0 K, with the response to a field in r²SCAN", "program": "dft", "known_error": "In our tests of r²SCAN on three crystals like wurtzite, d₃₃ was 2 to 20% from the measured one, and a soft crystal's coefficients, or those whose electrons' and atoms' parts largely cancel, can be much further off."}, "notes": ["The coefficients are the independent ones of one domain, in Voigt's notation, with x along a and y in the plane of a and b. e is for a held strain, and d for a free crystal. Both change sign in the inverted crystal.", "The values leave out spin–orbit coupling.", "The remaining notes are on the crystal's structure and ground state.", "r²SCAN+rVV10 puts Cu's and Ag's filled d levels too high, so such a compound's gap is typically 0.6 to 1.1 eV too narrow, and can close."], "structure": {"cell": {"a": 6.677, "b": 6.653, "c": 6.817, "alpha": 114.74, "beta": 111.59, "gamma": 101.14}, "sites": [["Ag", "1a", 0, 0, 0], ["Ag", "1a", 0.3322, 0.3687, -0.0003], ["Ba", "1a", 0.6723, 0.1804, 0.4763], ["Sn", "1a", 0.1966, 0.7089, 0.5165], ["Te", "1a", 0.8056, 0.3228, 0.0826], ["Se", "1a", 0.1681, 0.0848, 0.5194], ["Se", "1a", 0.2069, 0.7188, 0.8975], ["Se", "1a", 0.554, 0.6612, 0.4856]], "relaxed_in": "r²SCAN+rVV10", "starting_structure": "a calculated one from the Open Quantum Materials Database"}, "values": {"largest_longitudinal_e_C_per_m2": 0.37, "largest_longitudinal_d_pC_per_N": 11.5, "largest_shear_d_pC_per_N": 28.8, "size_of_hydrostatic_d_pC_per_N": 6.3, "largest_longitudinal_g_mV_m_per_N": 82.3, "largest_thickness_coupling_k2_percent": 2.3, "largest_shear_thickness_coupling_k2_percent": 4.4, "largest_clamped_film_e31f_C_per_m2": 0.46, "largest_harvesting_figure_GPa": 1.8, "e_C_per_m2": {"e11": 0.35, "e12": -0.04, "e13": 0.05, "e14": -0.05, "e15": -0.06, "e16": -0.06, "e21": 0.17, "e22": 0.24, "e23": 0.06, "e24": 0.0, "e25": -0.05, "e26": -0.11, "e31": -0.02, "e32": -0.21, "e33": -0.03, "e34": -0.16, "e35": 0.07, "e36": -0.13}, "d_pC_per_N": {"d11": 10.7, "d12": -5.9, "d13": -1.1, "d14": -5.9, "d15": -0.3, "d16": -3.5, "d21": 1.0, "d22": 5.2, "d23": -1.4, "d24": -3.8, "d25": -0.6, "d26": -7.0, "d31": 1.5, "d32": -5.9, "d33": 2.7, "d34": -17.9, "d35": 8.9, "d36": -16.3}}, "ground_state": {"method": "r²SCAN+rVV10", "program": "dft", "energy_above_hull_meV_per_atom": 27, "magnetic_order": "none"}, "notes_on_the_results": {"notes": ["Elastic constants, with the atoms free and no field: C₁₁ = 49.0, C₁₂ = 24.3, C₁₃ = 25.9, C₂₂ = 45.5, C₂₃ = 24.0, C₃₃ = 65.5, C₄₄ = 13.5, C₅₅ = 14.9 and C₆₆ = 14.8 GPa, among others.", "The longitudinal e is largest in size along (x, y, z) = (−0.97, −0.09, 0.22), at −0.37 C/m². Of that, +0.18 comes from the electrons with the atoms held, and −0.55 from the atoms' shifts.", "A plate's most nearly longitudinal thickness vibration has a coupling k² of up to 2.3%, with the plate's normal along (x, y, z) = (0.98, 0.20, −0.10). Along it, the static permittivity with the cell held is 13.4, and the stiffness against stretching is 47 GPa. A shear thickness vibration's k² is up to 4.4%, with the normal along (x, y, z) = (0.58, 0.22, 0.78). Its motion is along (x, y, z) = (−0.20, 0.96, −0.19), with an e of 0.25 C/m² in size and a stiffness at zero field of 8.9 GPa. The static permittivity along that normal is 17.5.", "In a film that its substrate holds in the plane, the transverse coefficient e₃₁,f, which is the charge on its faces for a stretch in the plane, is up to 0.46 C/m² in size, with the film's normal along (x, y, z) = (0.51, 0.66, 0.55). With that normal, e₃₁,f is +0.46 C/m² for a stretch along (x, y, z) = (0.80, −0.59, −0.03), against +0.18 for one across that. Of the +0.46, −0.16 comes from the electrons with the atoms held, and +0.62 from the atoms' shifts. The harvesting figure e₃₁,f²/ε is up to 1.8 GPa, with the normal along (x, y, z) = (0.54, 0.75, 0.39), where e₃₁,f is 0.45 C/m² in size and the film's relative permittivity is 12.8.", "In size, the largest longitudinal d is 11.5 pC/N, along (x, y, z) = (0.73, −0.27, 0.62). The largest voltage coefficient g of a plate with electrodes on its faces, which is d over the free crystal's permittivity, both along its normal, is 82.3 mV m/N, along (x, y, z) = (−1.00, 0.00, 0.07). The largest shear coefficient of any cut is 28.8 pC/N in size, with the field along (x, y, z) = (0.56, 0.22, 0.80), and the shear in a plane that contains the field. The hydrostatic coefficient, which is the polarisation that an equal pressure on all sides gives, is 6.3 pC/N in size."]}, "run_times": {"this_property": ["r²SCAN+rVV10 finite-difference Γ-point phonons with their ground state (8 atoms, 180 k-points): 8.3 min on 16 vCPUs (Intel Xeon).", "r²SCAN DFPT permittivity and Born charges with their ground state (8 atoms, 180 k-points, further k-points of its own for the field's response): 5.4 min on 16 vCPUs (Intel Xeon).", "r²SCAN+rVV10 single point with Berry-phase polarisation, 13 runs (8 atoms, 7×7×7 k-mesh): 23 to 61 s each on 16 vCPUs, summing to 8.1 min.", "Together these used 5.8 vCPU-hours."]}}